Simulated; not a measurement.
{"formula": "TiNiSn", "space_group": "F-43m", "property": "band gap", "method": {"name": "HSE06, without phonons or spin–orbit coupling, but for the values that name the coupling", "program": "dft", "known_error": "In our tests on eight compounds of Cr, Fe, Co or Ni without moments, HSE06's gap was always wider than the measured one, by 0.5 to 2.3 eV, about as much as it lay above plain r²SCAN's."}, "notes": ["The change that spin–orbit coupling makes to the gap is from HSE06 made self-consistent with it."], "caution": "The crystal's structure or ground state is in some doubt; see the notes after the results.", "structure": {"cell": {"a": 5.905}, "sites": [["Ti", "4a", 0, 0, 0], ["Ni", "4c", 0.25, 0.25, 0.25], ["Sn", "4b", 0.5, 0.5, 0.5]], "relaxed_in": "r²SCAN", "starting_structure": "a calculated one from the Materials Project"}, "values": {"band_gap_eV": 0.6, "gap_type": "indirect", "valence_top_at": "Γ", "conduction_bottom_at": "X", "least_direct_gap_eV": 1.59, "least_direct_gap_at": "X", "band_gap_with_spin_orbit_eV": 0.6, "least_direct_gap_with_spin_orbit_eV": 1.47}, "ground_state": {"method": "r²SCAN", "program": "dft", "energy_above_hull_meV_per_atom": 0, "band_gap_eV": 0.54, "band_gap_with_spin_orbit_eV": 0.54, "magnetic_order": "none"}, "notes_on_the_results": {"notes": ["The remaining notes are on the crystal's structure and ground state.", "Learned potentials relaxed some other structures of this formula and put them higher, and DFT didn't calculate them, so one may still be lower."]}, "run_times": {"this_property": ["HSE06 single point with band energies (3 atoms, 7×7×7 k-mesh, bands at 4 k-points): 29 s on 16 vCPUs (AMD EPYC).", "HSE06 single point (3 atoms, 4×4×4 k-mesh): 6 s on 16 vCPUs (AMD EPYC).", "HSE06+SOC single point (3 atoms, 4×4×4 k-mesh): 16 s on 16 vCPUs (AMD EPYC).", "Together these used 14 vCPU-minutes."]}}